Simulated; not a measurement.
{"formula": "Ba2ZnSb2", "space_group": "Cmc2_1", "property": "band gap", "method": {"name": "HSE06, without phonons or spin–orbit coupling, but for the values that name the coupling", "program": "dft", "known_error": "In our tests on 27 semiconductors to which it gave under 1 eV, HSE06 missed the measured gap by 0.2 eV on average."}, "notes": ["The change that spin–orbit coupling makes to the gap is from HSE06 made self-consistent with it.", "In our tests on 16 gaps under 4 eV, HSE06 with the coupling was 0.2 eV narrower than measured on average, and it can be 1 eV narrower in an ionic crystal.", "Coordinates of k are in the reciprocal axes of the conventional cell."], "structure": {"cell": {"a": 4.772, "b": 17.942, "c": 8.403}, "sites": [["Ba", "4a", 0, 0.0328, 0], ["Ba", "4a", 0, 0.2096, 0.3168], ["Zn", "4a", 0, 0.4134, 0.1423], ["Sb", "4a", 0, 0.1607, 0.7083], ["Sb", "4a", 0, 0.4373, 0.7944]], "relaxed_in": "r²SCAN+rVV10", "starting_structure": "a calculated one from the Alexandria database"}, "values": {"band_gap_eV": 0.81, "gap_type": "direct", "valence_top_at": "Γ", "conduction_bottom_at": "Γ", "least_direct_gap_eV": 0.81, "band_gap_with_spin_orbit_eV": 0.67, "least_direct_gap_with_spin_orbit_eV": 0.67}, "ground_state": {"method": "r²SCAN+rVV10", "program": "dft", "energy_above_hull_meV_per_atom": 61, "band_gap_eV": 0.55, "band_gap_with_spin_orbit_eV": 0.45, "magnetic_order": "none"}, "notes_on_the_results": {"notes": ["The conduction bands are as low at the zone-boundary point k = (0, 1, 0), to within 0.01 eV.", "The remaining notes are on the crystal's structure and ground state.", "The crystal lies 61 meV per atom above another structure of this formula, a measured one (COD 4315626) in space group Ibam."]}, "run_times": {"this_property": ["HSE06 single point with band energies (10 atoms, 48 k-points, bands at 2 k-points): 32 s on 16 vCPUs (AMD EPYC).", "HSE06 single point (10 atoms, 12 k-points): 14 s on 16 vCPUs (AMD EPYC).", "HSE06+SOC single point (10 atoms, 12 k-points): 84 s on 16 vCPUs (AMD EPYC).", "Together these used 35 vCPU-minutes."]}}